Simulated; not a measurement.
{"formula": "Sr2SiTe2S2", "space_group": "P2_1/m", "property": "large polarons", "method": {"name": "r²SCAN+rVV10, by Fröhlich's model and Feynman's solution of it, from the band masses, the Born charges and the vibrations at Γ, with the response to a field in r²SCAN", "program": "dft", "known_error": "In our tests on six simple semiconductors and halides, the electrons' coupling lay within 20% of the value that follows from measurements in five (listed by Devreese, arXiv:cond-mat/0004497) and was half of it in CuCl (whose measured phonon we took from memory), and holes, edges of d or f bands and compounds of Pb, Bi or Po weren't tested."}, "notes": ["Spin–orbit coupling is left out. Where an edge is made of the levels of Te, other than s levels, it can change that carrier's mass severalfold, and the other values change with the mass.", "Masses are in electron masses, at the polar phonons' energy from each band edge, and α is the Fröhlich coupling. The model leaves out short-range forces, which can trap a carrier whatever its α.", "Here k is in the reciprocal vectors of the cell that is given.", "The remaining notes are on the crystal's structure and ground state.", "The gap in r²SCAN+rVV10 is typically 20 to 30% too narrow, by our tests."], "caution": "Some of these results are doubtful; see the notes after them.", "values": {"electron_frohlich_coupling": 1.76, "electron_polaron_binding_meV": 36, "electron_polaron_mass_m_e": 0.57, "hole_frohlich_coupling": 1.78, "hole_polaron_binding_meV": 38, "hole_polaron_mass_m_e": 0.74, "mean_longitudinal_polar_phonon_meV": 20}, "structure": {"cell": {"a": 7.127, "b": 6.79, "c": 8.57, "beta": 107.42}, "sites": [["Sr", "2e", 0.2045, 0.25, 0.05], ["Sr", "2e", 0.217, 0.25, 0.5551], ["Si", "2e", 0.7834, 0.25, 0.6945], ["Te", "2e", 0.6057, 0.25, 0.9052], ["Te", "2e", 0.6044, 0.25, 0.3969], ["S", "4f", 0.0197, 0.5058, 0.2555]], "relaxed_in": "r²SCAN+rVV10", "starting_structure": "a guess, made by putting other elements into another crystal's structure, and relaxing or resizing it with learned potentials"}, "ground_state": {"method": "r²SCAN+rVV10", "program": "dft", "energy_above_hull_meV_per_atom": 0, "magnetic_order": "none"}, "notes_on_the_results": {"notes": ["ε∞ is 5.81 and ε₀ is 12.4, and 1/ε∞ − 1/ε₀, as a mean over directions, is 0.0914. The longitudinal polar modes that screen most lie between 8 and 52 meV. One mean stands for them only roughly.", "Electrons, at the zone-boundary point k = (0.5, 0, 0): the conductivity mass is 0.38, and α uses ⟨√m⟩² = 0.47. Summed over the polar modes, α is 1.76, and with a mean phonon of 20 meV the length √(ħ/2mω) is 20.3 Å. The polaron is bound by 35.9 meV, and its mass is 0.57. With the band's anisotropy, the coupling is taken to add to the polaron's mass as α = 2.09 would in a round band. By direction and band, the masses run from about 0.17 to 0.98 or more, so one mass stands for them only roughly.", "Holes, at Γ: the conductivity mass is 0.49, and α uses ⟨√m⟩² = 0.54. Summed over the polar modes, α is 1.78, and with a mean phonon of 21 meV the length √(ħ/2mω) is 18.4 Å. The polaron is bound by 37.6 meV, and its mass is 0.74. With the band's anisotropy, the coupling is taken to add to the polaron's mass as α = 2.13 would in a round band. By direction and band, the masses run from about 0.27 to 0.92 or more, so one mass stands for them only roughly.", "With so narrow a calculated gap, ε∞ and a light band's mass can be far off, and the polarons' values with them."]}, "run_times": {"this_property": ["r²SCAN+rVV10 finite-difference Γ-point phonons with their ground state (14 atoms, 40 k-points): 1.8 min on 16 vCPUs (AMD EPYC).", "r²SCAN DFPT permittivity and Born charges with their ground state (14 atoms, 40 k-points, further k-points of its own for the field's response): 73 s on 16 vCPUs (AMD EPYC).", "r²SCAN+rVV10 single point with band energies, 2 runs (14 atoms, 24 k-points, bands at 105 k-points): 22 to 25 s each on 16 vCPUs (AMD EPYC).", "Together these used 61 vCPU-minutes."]}}